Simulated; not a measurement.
{"formula": "LaBS3", "space_group": "C2/m", "property": "spin–orbit splittings at the band edges", "method": {"name": "r²SCAN with spin–orbit coupling", "program": "dft", "known_error": "In our tests on 11 semiconductors with no atom heavier than tellurium, r²SCAN's split-off energies were typically 5% under the measured ones (in Carrier and Wei, arXiv:cond-mat/0403409), while its gaps are usually too narrow, and its spin splittings have had only one test against measurement (Sakano et al., arXiv:1205.3005)."}, "notes": ["The bands, and so the gap, were made self-consistent with spin–orbit coupling, with no atom moved.", "The crystal has an inversion, which with time reversal keeps every level twofold, so no band's spins are split.", "Coordinates of k are in the reciprocal axes of the conventional cell.", "The remaining notes are on the crystal's structure and ground state.", "The gap in r²SCAN is typically 20 to 30% too narrow, by our tests."], "caution": "The crystal's structure or ground state is in some doubt; see the notes after the results.", "structure": {"cell": {"a": 10.349, "b": 8.309, "c": 4.576, "beta": 91.94}, "sites": [["La", "4i", 0.2012, 0, 0.7372], ["B", "4g", 0, 0.3394, 0], ["S", "4i", 0.4025, 0, 0.2108], ["S", "8j", 0.1187, 0.2101, 0.2243]], "relaxed_in": "r²SCAN", "starting_structure": "a calculated one from the Alexandria database"}, "values": {"r²SCAN_gap_without_the_coupling_eV": 2.28, "r²SCAN_gap_with_the_coupling_eV": 2.28, "valence_top_at": "near k = (0.23, 0.01, 0.11)", "conduction_bottom_at": "near k = (0.3, 0.26, 0.04)", "valence_spin_splitting_meV": 0, "valence_spin_splitting_coefficient_α_eV_Å": 0, "conduction_spin_splitting_meV": 0, "conduction_spin_splitting_coefficient_α_eV_Å": 0}, "measured": ["Measured on LaBS3 (Pna21): band gap 2.9 eV (powder, diffuse reflectance).", "Measured on LaBS3 (Pna21): band gap 3.18 eV."], "ground_state": {"method": "r²SCAN", "program": "dft", "energy_above_hull_meV_per_atom": 101, "magnetic_order": "none"}, "notes_on_the_results": {"notes": ["Without the coupling, neither edge is a threefold level that lies clear of the other bands, so no split-off energy is given.", "The remaining notes are on the crystal's structure and ground state.", "The crystal lies 101 meV per atom above another structure of this formula, one built by analogy with a form of PrBS₃, in space group Pna2_1."]}, "run_times": {"this_property": ["r²SCAN+SOC single point with band energies (10 atoms, 54 k-points, with a search for the band edges over many further k-points): 21 s on 16 vCPUs (Intel Xeon)."]}}